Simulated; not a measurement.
{"formula": "MgRh2CuB", "space_group": "P4/mmm", "property": "optical response and colour of a metal", "method": {"name": "r²SCAN", "program": "dft", "known_error": "In our tests on 21 metals, its reflectance near 633 nm missed the measured one by 4 percentage points in the median, but by 19 to 28 in copper, TiN and AuAl₂, and in an earlier test by 38 in VN."}, "notes": ["The spectrum is that of independent particles, without local fields or spin–orbit coupling. The free electrons' damping isn't calculated, but taken as 0.1 eV. The transitions between bands are smeared by 0.1 eV, and their lifetimes, which would smooth peaks and dips, are left out.", "A reflectance is a flat surface's at normal incidence, and the colour is that of its mirror reflection in daylight. They and ε are means over polarisations. The film is free-standing and has that mean ε, and the sunlight is AM1.5G. The sphere is far smaller than the wavelength, and a value for a range is a mean over photon energy. The dip is the lowest clear local minimum from 390 to 750 nm, and its place is only rough.", "r²SCAN puts the filled d bands of Cu too high, so any transitions from them begin too low, in a true metal by some tenths of an eV.", "The lowest plasmon is taken as the first energy at which ε₁ rises through zero with an ε₂ under 2, or under 5 if that zero is sharp. The strongest peak of energy loss can lie far higher. Over 8 eV ε₁ often grazes zero, so the plasmon can be many eV wide, and another zero could have counted. Its energy hasn't been tested against measurement."], "structure": {"cell": {"a": 4.084, "c": 3.897}, "sites": [["Mg", "1a", 0, 0, 0], ["Rh", "2e", 0, 0.5, 0.5], ["Cu", "1c", 0.5, 0.5, 0], ["B", "1d", 0.5, 0.5, 0.5]], "relaxed_in": "r²SCAN", "starting_structure": "a calculated one from the Alexandria database"}, "values": {"unscreened_plasma_energy_of_free_electrons_eV": 2.39, "polarisation_of_plasmon_and_onset": "none, as they are those of the mean ε", "lowest_plasmon_eV": 15.84, "interband_onset_eV": null, "reflectance_percent": {"450 nm": 52, "550 nm": 49, "633 nm": 54, "650 nm": 54}, "permittivity_at_633_nm": {"ε1": -0.49, "ε2": 16}, "dip_in_reflectance": {"wavelength_nm": 520, "reflectance_percent": 49}, "interband_ε2": {"0.5 eV": 49, "0.75 eV": 55, "1 eV": 45, "1.25 eV": 35, "1.5 eV": 26, "2 eV": 16, "3 eV": 16, "5 eV": 5.1}, "plasmonic_quality_−ε1/ε2_at_633_nm": 0.03, "colour_CIELAB": {"L*": 76, "a*": 4, "b*": -1, "C*": 4}, "sunlight_absorbed_by_an_opaque_piece_percent": 42, "daylight_through_a_10_nm_film_percent": 28, "width_of_hyperbolic_range_eV": 0.0, "absorption_of_a_small_sphere_in_water_um2_per_um3": {"400 to 700 nm": 16, "700 to 1350 nm": 4.8}, "mean_interband_ε2_from_800_to_2500_nm": 43}, "ground_state": {"method": "r²SCAN", "program": "dft", "energy_above_hull_meV_per_atom": 93, "magnetic_order": "none"}, "notes_on_the_results": {"notes": ["The mean ε₁ first rises through zero at 0.29 eV, but with an ε₂ of 71 that is too damped to count as a plasmon. The lowest zero that is sharp, or has little loss, is the plasmon at 15.84 eV.", "Up to 8 eV, the mean ε₂ of the transitions between bands has local peaks of 58 at 0.7 eV and 6.0 at 7.2 eV. It is already over 1 at 0.3 eV, the lowest energy that is looked at, so no onset is given. A clear window, in which it stays under 1 just above the plasmon, is looked for only where the plasmon lies under 5 eV.", "At 633 nm, by axis, ε is 3.6 + 18i across c and −8.7 + 13i along c. Depending on the polarisation, it reflects 49% across c and 64% along c, a contrast of 15 points.", "The absorption of a small sphere of it in water has no strong, clear peak between 0.5 and 5 eV, but rises to 73 μm² per μm³ by 5 eV. The sphere's plasmon needs ε₁ near −3.5 and a small ε₂.", "From 4.19 eV to 5.47 eV, ε₁ is negative for one polarisation and positive for another, and that is the widest of several such stretches. But to count as hyperbolic it has to be larger in size than ε₂ in both, and no such range is 0.05 eV wide. Within that stretch it comes nearest at 4.93 eV, where ε is −1.2 + 5.9i across c and 0.89 + 4.4i along c."]}, "run_times": {"this_property": ["r²SCAN single point with independent-particle optics (5 atoms, 896 k-points, 448-point k-mesh for the optics, 66 bands, k·p interpolation between the k-points): 39 s on 4 vCPUs (AMD EPYC)."]}}